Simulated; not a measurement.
{"formula": "Si", "space_group": "Cmcm", "property": "lattice thermal conductivity", "of": {"temperature_K": 600}, "method": {"name": "the phonons' Boltzmann equation with three-phonon, four-phonon and isotope scattering, and wave-like tunnelling between branches, on forces from r²SCAN", "program": "The DFT code, phono3py 4.13 and FourPhonon 1.3, with our own scripts for the force constants", "known_error": "In our test of r²SCAN near 300 K on 44 crystals that are bonded in three dimensions, it lay typically 13% above single crystals' measured values and 50% above polycrystals', and one in ten was off by a factor of 2."}, "notes": ["The conductivity is a mean over directions, for the perfect lattice as it is at 0 K, whether or not that survives to this temperature.", "The force constants were fitted to the forces in 118 randomly displaced supercells.", "The strongest bonds set the cubic forces' share, which says little of a loosely held atom.", "The carriers' medians are weighted by the heat that each mode carries, and that of the free path needn't be the product of the other two. These medians follow whichever modes still carry the heat, so more scattering can raise them.", "Branches are counted from the lowest at each wavevector.", "The phonons' mesh has 810 wavevectors, and a listed mode's share of the heat is that of all its equivalent wavevectors together. The modes nearest Γ also stand for the longer waves that the mesh misses, so their shares, and those of the lowest frequencies, depend on the mesh.", "Tunnelling between branches is in the conductivity, and is left out of the shares of the heat and of the medians.", "The grains' walls are taken to scatter every phonon. The values by axis within one grain include tunnelling.", "Wavevectors q are in the reciprocal axes of the conventional cell. After ≡ comes the shortest equivalent one.", "The remaining notes are on the crystal's structure and ground state.", "A crystal with this formula and space group has been made, but this one began from another, predicted structure, and needn't have the same arrangement of atoms.", "The gap in r²SCAN is typically 20 to 30% too narrow, by our tests."], "caution": "The crystal's structure or ground state is in some doubt; see the notes after the results.", "structure": {"cell": {"a": 3.844, "b": 17.327, "c": 7.459}, "sites": [["Si", "4c", 0, 0.1985, 0.25], ["Si", "4c", 0, 0.7765, 0.25], ["Si", "8f", 0, 0.1312, 0.5205], ["Si", "8f", 0, 0.4428, 0.086]], "relaxed_in": "r²SCAN", "starting_structure": "a calculated one from the Open Quantum Materials Database"}, "values": {"conductivity_W_per_m_K": 30, "conductivity_by_axis_W_per_m_K": {"a": 40, "b": 22, "c": 26}, "isotopically_pure_conductivity_W_per_m_K": 30, "conductivity_in_100_nm_grains_W_per_m_K": 13, "conductivity_by_axis_within_one_100_nm_grain_W_per_m_K": {"a": 20, "b": 8.3, "c": 11}, "frequency_below_which_heat_is_carried_in_100_nm_grains_cm-1": {"50%": 137, "90%": 270}, "percent_of_heat_by_the_lowest_three_branches_in_100_nm_grains": 45, "lattice_thermal_diffusivity_mm2_per_s": 16, "isochoric_heat_capacity_MJ_per_m3_K": 1.88, "heat_carriers": {"median_free_path_nm": 180, "median_speed_km_per_s": 4.4, "median_lifetime_ps": 35, "percent_of_heat_capacity_that_carries_half_the_heat": 0.89}, "frequency_below_which_heat_is_carried_cm-1": {"50%": 85, "90%": 213}, "percent_of_heat_by_frequency_cm-1": {"0 to 50": 21, "50 to 100": 37, "100 to 150": 19, "150 to 200": 11, "200 to 250": 6, "250 to 300": 3, "over 300": 3}, "percent_of_heat_by_branch": {"1": 29, "2": 21, "3": 21, "4": 3, "5": 2, "6": 2, "7 to 36": 21}, "modes_that_carry_the_most_heat": [{"branch": 1, "at": "q = (1/15, 1/3, 1/9)", "equivalent_wavevectors": 8, "frequency_cm-1": 45, "speed_km_per_s": 4.4, "lifetime_ps": 170, "percent_of_heat": 2.7}, {"branch": 3, "at": "q = (1/15, 0, 1/9)", "equivalent_wavevectors": 4, "frequency_cm-1": 63, "speed_km_per_s": 8.2, "lifetime_ps": 85, "percent_of_heat": 2.5}, {"branch": 1, "at": "q = (1/15, 0, 0)", "equivalent_wavevectors": 2, "frequency_cm-1": 25, "speed_km_per_s": 4.4, "lifetime_ps": 430, "percent_of_heat": 2.2}, {"branch": 3, "at": "q = (1/15, 1/3, 1/9)", "equivalent_wavevectors": 8, "frequency_cm-1": 85, "speed_km_per_s": 7.9, "lifetime_ps": 41, "percent_of_heat": 2.1}, {"branch": 3, "at": "q = (1/15, 0, 0)", "equivalent_wavevectors": 2, "frequency_cm-1": 51, "speed_km_per_s": 8.7, "lifetime_ps": 100, "percent_of_heat": 2.0}, {"branch": 1, "at": "q = (0, 1/3, 1/9)", "equivalent_wavevectors": 4, "frequency_cm-1": 39, "speed_km_per_s": 4.7, "lifetime_ps": 180, "percent_of_heat": 1.9}, {"branch": 1, "at": "q = (0, 0, 1/9)", "equivalent_wavevectors": 2, "frequency_cm-1": 22, "speed_km_per_s": 4.4, "lifetime_ps": 440, "percent_of_heat": 1.8}, {"branch": 3, "at": "q = (0, 1/3, 0)", "equivalent_wavevectors": 2, "frequency_cm-1": 53, "speed_km_per_s": 8.2, "lifetime_ps": 77, "percent_of_heat": 1.6}], "heat_capacity_weighted_anharmonic_linewidth_percent_of_frequency": 0.76, "cubic_forces_at_classical_thermal_displacements_percent_of_harmonic": 20, "four_phonon_percent_of_heat_carrying_phonons_scattering": 11, "tunnelling_percent_of_conductivity": 1}, "ground_state": {"method": "r²SCAN", "program": "dft", "energy_above_hull_meV_per_atom": 48, "magnetic_order": "none"}, "notes_on_the_results": {"notes": ["The conductivity would be 13% higher without four-phonon scattering, and 1% lower in the relaxation-time approximation.", "Our own correction for the longest sound waves, which phono3py's mesh samples poorly, gives 12% of the conductivity.", "By the fitted force constants, the lowest optical mode at Γ is 122 cm⁻¹, moving the atoms mostly along a; and the lowest mode of the waves that double the cell, at the zone-boundary point q = (1, 0, 0) ≡ (0, 1, 0), is 81 cm⁻¹, moving the atoms mostly along a.", "A separate calculation of its harmonic spectrum, by frozen waves, found no imaginary mode at its own wavevectors.", "The remaining notes are on the crystal's structure and ground state.", "Another structure of this formula, a measured one (COD 4104917) in space group Fd-3m, lies 48 meV per atom below the crystal."]}, "run_times": {"this_property": ["Drawing of randomly displaced supercells: 1 s on 4 vCPUs (Intel Xeon).", "r²SCAN single point, 94 runs: from 3 s (48 atoms, 2×2×2 k-mesh) to 23 s (60 atoms, 10 k-points) on 16 vCPUs, summing to 14 min.", "r²SCAN single point, 28 runs: from 11 s (36 atoms, 2×2×2 k-mesh) to 29 s (36 atoms, 10 k-points) on 4 vCPUs (Intel Xeon), summing to 9.6 min.", "phono3py and FourPhonon, phonon Boltzmann transport with three-phonon scattering and randomly sampled four-phonon processes, after a fit of force constants to given forces (12 atoms, 810 three-phonon q-points): 3.5 min on 16 vCPUs (AMD EPYC).", "Together these used 5.3 vCPU-hours."]}}